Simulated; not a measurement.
{"formula": "Si2H6Se", "space_group": "P4_32_12", "property": "relaxed structure and formation energy", "method": {"name": "r²SCAN+rVV10", "program": "dft", "known_error": "On molecular and organic crystals with hydrogen in our tests, none with a Hubbard U, it put 14 formation energies 0.1 eV per atom below their measured enthalpies, and made volumes 5% too small, on average. Its competing phases and elements may have used any of our builds. Put on one zero, their energies agreed within 0.13 meV per atom in nine of ten, but about one magnetic run in fifty ended in another state."}, "notes": ["The hull is built from a list of measured and predicted phases of these elements, in the same method. Most of those were relaxed by a learned potential and then loosely by DFT, which in a few left the potential's cell as it was.", "The formation energy leaves out zero-point energy, which matters with so much hydrogen.", "The cohesive energy is relative to free atoms, and not to free molecules.", "A label such as Si1 counts that element's sites, in the structure's order.", "Our list of phases has no other structure of this formula, so none was compared.", "In a crystal of molecules, the gap in r²SCAN+rVV10 was typically 35 to 45% narrower than by G₀W₀ in our tests."], "values": {"formation_energy_eV_per_atom": -0.094, "energy_above_hull_meV_per_atom": 0, "cohesive_energy_eV_per_atom": 3.02, "band_gap_eV": 4.2, "gap_is_direct": true, "least_direct_gap_eV": 4.2, "density_g_per_cm3": 1.85, "volume_Å3_per_atom": 14.08, "magnetic_order": "none", "dimensions_of_bonding": 0, "is_polar": false, "nearest_neighbours_Å": {"Si–H": 1.48, "Si–Se": 2.29}, "neighbours": {"Si1 and Si2": "3 H at 1.48 Å and 1 Se at 2.29 to 2.30 Å [SiH₃Se tetrahedron, angles 105 to 112°]", "H1, H2, H3, H4, H5 and H6": "1 Si at 1.48 Å", "Se": "2 Si at 2.29 and 2.30 Å (95° apart)"}, "shortest_distances_of_other_pairs_Å": {"Si–Si": 3.38}, "lowest_mixture_of_other_formulas": [{"formula": "H2", "space_group": "I4/mmm", "share_of_atoms": 0.593, "formation_energy_eV_per_atom": -0.004, "structure_is_from": "the Materials Project"}, {"formula": "Si2H2Se3", "space_group": "P-42_1c", "share_of_atoms": 0.259, "formation_energy_eV_per_atom": -0.344, "structure_is_by_analogy": true}, {"formula": "Si", "share_of_atoms": 0.148}], "energy_above_that_mixture_meV_per_atom": -2}, "measured": ["Measured at 125 K: a = 8.360 Å and c = 15.400 Å (Journal of the Chemical Society. Dalton Transactions, Inorganic Chemistry, page 211, 1982; COD 4031378). The relaxed volume is 5.8% smaller. In the measured cell, the relaxed fractional coordinates put every atom but H within 0.09 Å of its measured place, and every H within 0.87 Å. A measured place of H is often rough, above all where it was found with X-rays, which hardly see H and put it too near the atom that it is bonded to.", "Measured: volume 14.95 Å³/atom (diffraction)."], "structure": {"cell": {"a": 8.152, "c": 15.261}, "sites": [["Si", "8b", 0.0972, 0.2642, 0.1469], ["Si", "8b", 0.1607, 0.2751, 0.6607], ["H", "8b", 0.0305, 0.393, 0.6861], ["H", "8b", 0.0592, 0.756, 0.695], ["H", "8b", 0.1032, 0.1569, 0.8853], ["H", "8b", 0.0935, 0.1058, 0.662], ["H", "8b", 0.0843, 0.3847, 0.0747], ["H", "8b", 0.1827, 0.7319, 0.3245], ["Se", "8b", 0.1268, 0.7879, 0.9913]], "relaxed_in": "r²SCAN+rVV10", "before_relaxation": {"source": "a calculated one from the Materials Project", "space_group": "P4_32_12", "cell": {"a": 8.415, "c": 15.778}, "sites": [["Si", "8b", 0.1086, 0.2666, 0.1514], ["Si", "8b", 0.1579, 0.2728, 0.6611], ["H", "8b", 0.0243, 0.3776, 0.6858], ["H", "8b", 0.0487, 0.733, 0.6931], ["H", "8b", 0.1028, 0.1512, 0.8739], ["H", "8b", 0.1038, 0.1054, 0.6602], ["H", "8b", 0.113, 0.3759, 0.0783], ["H", "8b", 0.18, 0.7237, 0.3281], ["Se", "8b", 0.1379, 0.7963, 0.9937]]}}, "notes_on_the_results": {"notes": ["DFT reaches this structure both by itself and after a learned potential has taken the relaxation's first steps. No distortion of lower symmetry was looked for, except any that an order of spins or orbitals brings, so the crystal may be unstable against one.", "Through its 3 H and 1 Se, each Si shares a corner with 1 Si (Si–Se–Si 95°).", "The strongest bonds, judged by their lengths, form separate Si₂H₆Se groups, and the shortest contact between those is H–H at 2.47 Å. Between atoms other than H it is Si–Se at 3.47 Å.", "The formation energy is relative to diamond Si, H₂ molecules and trigonal Se.", "The relaxed crystal is itself among the listed phases, one from the Materials Project, and the Materials Project or the COD lists a sample in its space group.", "No moments survive from a start with parallel spins.", "The band gap is direct, at Γ."]}, "run_times": {"relaxation_and_ground_state": ["The learned potential PET-MAD, first guess at the structure, which DFT may not use (72 atoms): 30 s on 4 vCPUs (AMD EPYC).", "r²SCAN+rVV10 single point, 2 runs (72 atoms, 8 k-points, spin-polarised): 10 to 24 s each on 16 vCPUs.", "r²SCAN+rVV10 relaxation, 4 runs (72 atoms): from 24 s (8 k-points, 6 steps) to 47 s (8 k-points, 5 steps) on 16 vCPUs (Intel Xeon), summing to 2.4 min.", "r²SCAN+rVV10 single point with band energies, 2 runs (72 atoms, 8 k-points): 13 s (bands at 5 k-points) and 50 s (bands at 46 k-points) on 16 vCPUs (Intel Xeon).", "Together these used 66 vCPU-minutes."]}}